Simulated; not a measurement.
{"formula": "CrP2Se6", "space_group": "R3", "property": "magnetic moments under pressure", "method": {"name": "r²SCAN+rVV10, from cells of slightly less and more volume with the shape and atoms relaxed, at 0 K", "program": "dft", "known_error": "In our tests of r²SCAN on three strongly magnetic metals, the net moment's fall with pressure was within 12% of the measured one in two of them, but three times too small in YFe₂, and in 29 crystals whose d ln m/d ln V was 1 or more, another meta-GGA found no magnetic order in half, and typically differed by a factor of two in the rest."}, "notes": ["Its molecules, chains or layers are only weakly bound to one another, so the modulus, and any slope per GPa, is rough.", "The remaining notes are on the crystal's structure and ground state.", "Without a U, r²SCAN+rVV10 can turn an insulating sulfide or selenide with moments into a metal, as r²SCAN did GaV₄S₈ in our tests, though most such metals had no gap in HSE06 either.", "r²SCAN+rVV10 can give a metal moments that are too large, or that the real one lacks, and can choose the wrong order."], "values": {"log_moment_slope_with_log_volume": 0.02, "hydrostatic_bulk_modulus_GPa": 19.5}, "structure": {"cell": {"a": 6.158, "c": 19.956}, "sites": [["Cr", "3a", 0, 0, 0], ["P", "3a", 0, 0, 0.2776], ["P", "3a", 0, 0, 0.3872], ["Se", "9b", 0.0027, 0.31, 0.0832], ["Se", "9b", 0.002, 0.6941, 0.916]], "relaxed_in": "r²SCAN+rVV10", "starting_structure": "a calculated one from the Alexandria database"}, "ground_state": {"method": "r²SCAN+rVV10", "program": "dft", "energy_above_hull_meV_per_atom": 22, "magnetic_order": "ferromagnetic"}, "notes_on_the_results": {"notes": ["With 2% less and more volume (steps of 0.02 in ln V), and the shape and atoms relaxed, in the same magnetic order, the pressure changes by +0.43 and −0.35 GPa, which is a bulk modulus of 19.5 GPa. Each 1% of volume changes a by 0.17% and c by 0.67%.", "The integral of the spin density's size, which is 0.46 μB per atom, changes by −0.07% when squeezed and by +0.01% when stretched, so d ln m/d ln V is 0.02. The net moment doesn't change."]}, "run_times": {"this_property": ["r²SCAN+rVV10 relaxation in a fixed cell, 5 runs (9 atoms, 448 k-points, spin-polarised): from 30 s (1 step) to 76 s (5 steps) on 16 vCPUs (AMD EPYC), summing to 4.6 min."]}}